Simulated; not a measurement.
{"formula": "AuI", "space_group": "P4_2/ncm", "property": "relaxed structure and ground state", "method": {"name": "rVV10", "program": "VASP 6.6.1", "in_general": "The crystal is relaxed with density functional theory in VASP, a plane-wave PAW code, using rVV10, a nonlocal van der Waals functional, with spin. DFT starts from a learned potential's guess (PET-MAD or PET-OMat) where that lies near the starting structure, and from the starting structure too where the guess goes far. A few collinear magnetic orders are tried wherever a moment survives, and the relaxation keeps the starting symmetry unless such an order lowers it. All this is at 0 K, for perfectly ordered crystals, without zero-point energy, spin–orbit coupling or a Hubbard U. VASP gives the energies, forces and stresses, and our own optimiser moves the atoms and the cell, with the stress corrected for the finite cutoff.", "caveats": ["Spin–orbit coupling, which is left out, may narrow this gap. In our tests on 207 iodides, pooled over methods from PBE and r²SCAN to hybrids and G₀W₀, it took 0.2 eV off the gap in the median, and up to 0.5."]}, "values": {"volume_Å3_per_atom": 33.16, "density_g_per_cm3": 8.11, "formation_energy_eV_per_atom": -0.017, "band_gap_eV": 1.29, "least_direct_gap_eV": 1.46, "magnetic_order": "none"}, "structure": {"origin_choice": 2, "cell": {"a": 4.368, "c": 13.905}, "sites": [["Au", "4c", 0, 0, 0.5], ["I", "4e", 0.25, 0.25, 0.1576]], "relaxed_in": "rVV10", "starting_structure": "a measured one from the Crystallography Open Database", "before_relaxation": {"space_group": "P4_2/ncm", "origin_choice": 2, "cell": {"a": 4.35, "c": 13.73}, "sites": [["Au", "4c", 0, 0, 0.5], ["I", "4e", 0.25, 0.25, 0.153]]}}, "measured": ["Measured at an unlisted temperature: a = 4.350 Å and c = 13.730 Å (Wyckoff, Crystal Structures, volume 1, 1963; COD 9008986). The relaxed volume is 2.1% larger. In the measured cell, the relaxed fractional coordinates put every atom within 0.07 Å of its measured place."], "notes_on_the_results": {"notes": ["Relaxed AuI: space group P4_2/ncm, 8 atoms in the primitive cell, 33.16 Å³ per atom, 8.11 g/cm³", "Neighbours: Au has 2 I at 2.68 Å (180° apart) and 4 Au at 3.09 Å. I has 2 Au at 2.68 Å (70° apart).", "The strongest bonds, judged by their lengths, form layers, and the shortest contact between those is I–I at 4.02 Å.", "Formation energy: −0.017 eV per atom, from fcc Au (space group Fm-3m) and solid I₂ (space group Cmce).", "Magnetism: no moments survive from a start with parallel spins.", "Band gap (rVV10): 1.29 eV, indirect, from Γ to a point near k = (0.47, 0, 0). The least direct gap is 1.46 eV, at Γ. Spin–orbit coupling, which is left out, may narrow this gap. In our tests on 207 iodides, pooled over methods from PBE and r²SCAN to hybrids and G₀W₀, it took 0.2 eV off the gap in the median, and up to 0.5. Here k is in the reciprocal axes of the conventional cell."]}, "run_times": {"this_calculation": ["VASP, rVV10 single point (8 atoms, 18 k-points, spin-polarised, light settings): 41 s on 16 vCPUs (Intel Xeon).", "The learned potential PET-OMat, finite-difference Hessian to precondition DFT's relaxation, 3 runs (8 atoms): 7 to 8 s each on 4 vCPUs (Intel Xeon), summing to 23 s.", "VASP, rVV10 relaxation, 3 runs (8 atoms): from 89 s (18 k-points, 3 steps) to 3.0 min (18 k-points, 6 steps) on 16 vCPUs (AMD EPYC), summing to 6.7 min.", "VASP, rVV10 single point with band energies (8 atoms, 32 k-points, bands at 73 k-points): 82 s on 16 vCPUs (AMD EPYC).", "Together these used 2.4 vCPU-hours."]}}